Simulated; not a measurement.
{"formula": "SnTe5", "space_group": "C2/m", "property": "orbital make-up of the electronic states", "method": {"name": "r²SCAN+rVV10, with Löwdin's projections of the states", "program": "our DFT code", "known_error": "In our tests on 61 crystals, our DFT code and VASP agreed within 0.05 eV on a centre and 1 point on a share nine times in ten, but another choice of orbitals often changes a share by 10 to 60% of itself, and typically moves a centre by 0.1 eV, or by 0.3 for an early metal's d and 0.7 for a metal's p."}, "notes": ["Our DFT code projects the states on free atoms' orbitals, made orthogonal by Löwdin's method, and our own script averages over energy, so counts and shares are approximate.", "A shell's centre is the mean energy of the middle 80% of its filled states, over all its element's atoms, and its marks are the means around their 10% and 90% points. Its count includes its share of the bonds, so a formally empty shell has one too.", "Energies are from the Fermi level, and states are counted down to −17 eV. A shell may have gaps between its marks, so its centre is a mean and needn't be a level. Weight in a distant band can pull a mark far out, and the centre too.", "Densities of states are of both spins, and are converged to about 5%, except beside narrow peaks and in dips. Those at the Fermi level are averaged over about 0.1 eV, so beside a steep edge they take in its tail.", "The rest of the states lies in shells that aren't named, such as most elements' outer s, or in no orbital, as between the atoms.", "These states are calculated without spin–orbit coupling, which would split Sn 5p and Te 5p."], "caution": "The crystal's structure or ground state is in some doubt; see the notes after the results.", "values": {"filled_shells": {"Sn 5s": {"electrons_per_atom": 1.4, "centre_eV": -7.53, "lower_mark_eV": -11.6, "upper_mark_eV": -4.5}, "Sn 5p": {"electrons_per_atom": 2.3, "centre_eV": null, "lower_mark_eV": null, "upper_mark_eV": -1.7}, "Te 5s": {"electrons_per_atom": 1.9, "centre_eV": -10.94, "lower_mark_eV": -13.3, "upper_mark_eV": -6.3}, "Te 5p": {"electrons_per_atom": 4.1, "centre_eV": -2.61, "lower_mark_eV": -6.0, "upper_mark_eV": -0.5}}, "states_at_the_fermi_level_per_eV_per_atom": 0.21, "mean_states_per_eV_per_atom_in_ranges_from_the_fermi_level": {"−1.5 to 0 eV": 0.83, "−0.3 to 0 eV": 0.41, "0 to 0.3 eV": 0.15, "0 to 1.5 eV": 0.29}, "shares_at_the_fermi_level_percent": {"Te 5p": 81, "Sn 5s": 8, "Te 5s": 7, "Sn 5p": 1, "the rest": 3}, "states_at_the_fermi_level_per_eV_per_atom_of_its_element": {"Sn 5s": 0.1, "Sn 5p": 0.012, "Te 5s": 0.017, "Te 5p": 0.2}}, "structure": {"cell": {"a": 13.623, "b": 4.165, "c": 7.114, "beta": 100.37}, "sites": [["Sn", "2a", 0, 0, 0], ["Te", "2d", 0, 0.5, 0.5], ["Te", "4i", 0.1359, 0, 0.3772], ["Te", "4i", 0.3666, 0, 0.1132]], "relaxed_in": "r²SCAN+rVV10", "starting_structure": "a calculated one from the Open Quantum Materials Database"}, "ground_state": {"method": "r²SCAN+rVV10", "program": "our DFT code", "energy_above_hull_meV_per_atom": 60, "magnetic_order": "none"}, "notes_on_the_results": {"notes": ["Part of Sn 5p lies far down, among the s bands, which pull its lower mark down to −11.3 eV, and can pull its centre too, which comes out at −4.38 eV, so neither is given as a value.", "Within 1.5 eV of the Fermi level the density of states, per eV and atom and averaged over about 0.1 eV, is highest (1.03) at −0.50 eV. Within 1.5 eV of the Fermi level it is lowest (0.11) at +1.20 eV.", "The remaining notes are on the crystal's structure and ground state.", "The crystal's relaxation began in space group P-1 with 6 atoms in the primitive cell, and ended within 0.03 Å of the higher symmetry of space group C2/m.", "Another structure of this formula, one from Alexandria in space group P2/m, lies 17 meV per atom below the crystal."]}, "run_times": {"this_property": ["Our DFT code, r²SCAN+rVV10 single point with density of states (6 atoms, 270 k-points, 1,700-point k-mesh for the density of states): 42 s on 16 vCPUs (AMD EPYC)."]}}